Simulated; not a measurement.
{"formula": "Rb4Ge(P2S6)2", "space_group": "C2/c", "property": "relaxed structure and ground state", "method": {"name": "RPBE", "program": "dft", "in_general": "The crystal is relaxed with density functional theory in a plane-wave PAW code, using RPBE, a GGA functional, with spin. DFT starts from a learned potential's guess (PET-MAD or PET-OMat) where that lies near the starting structure, and from the starting structure too where the guess goes far. A few collinear magnetic orders are tried wherever a moment survives, and the relaxation keeps the starting symmetry unless such an order lowers it. All this is at 0 K, for perfectly ordered crystals, without zero-point energy, spin–orbit coupling, a Hubbard U or long-range dispersion forces."}, "values": {"volume_Å3_per_atom": 35.35, "density_g_per_cm3": 2.06, "formation_energy_eV_per_atom": -0.669, "band_gap_eV": 2.26, "least_direct_gap_eV": 2.29, "magnetic_order": "none"}, "structure": {"cell": {"a": 13.85, "b": 8.763, "c": 25.257, "beta": 104.37}, "sites": [["Rb", "8f", 0.107, 0.0611, 0.1756], ["Rb", "8f", 0.1981, 0.4858, 0.544], ["Ge", "4e", 0, 0.525, 0.25], ["P", "8f", 0.0985, 0.3125, 0.8707], ["P", "8f", 0.1407, 0.4315, 0.3806], ["S", "8f", 0.0435, 0.3168, 0.4119], ["S", "8f", 0.0489, 0.3421, 0.6846], ["S", "8f", 0.0755, 0.2315, 0.9401], ["S", "8f", 0.13, 0.3761, 0.2939], ["S", "8f", 0.1894, 0.1984, 0.8341], ["S", "8f", 0.2152, 0.0888, 0.5806]], "relaxed_in": "RPBE", "starting_structure": "a measured one from the Crystallography Open Database", "before_relaxation": {"space_group": "C2/c", "cell": {"a": 12.322, "b": 8.046, "c": 23.574, "beta": 100.62}, "sites": [["Rb", "8f", 0.0935, 0.0725, 0.1861], ["Rb", "8f", 0.1882, 0.4802, 0.5482], ["Ge", "4e", 0, 0.5259, 0.25], ["P", "8f", 0.0905, 0.2996, 0.8719], ["P", "8f", 0.146, 0.4361, 0.3837], ["S", "8f", 0.0431, 0.303, 0.4194], ["S", "8f", 0.0674, 0.343, 0.6817], ["S", "8f", 0.0683, 0.2154, 0.9465], ["S", "8f", 0.1393, 0.3682, 0.2941], ["S", "8f", 0.1826, 0.1726, 0.8266], ["S", "8f", 0.1983, 0.0642, 0.5784]]}}, "measured": ["Measured at an unlisted temperature: a = 12.322 Å, b = 8.046 Å, c = 23.574 Å and β = 100.62° (Morris et al., Journal of the American Chemical Society, 2012; COD 4119039). The relaxed volume is 29.3% larger. In the measured cell, the relaxed fractional coordinates put the farthest atom 0.34 Å from its measured place. One Rb atom's nearest neighbours in the measured crystal include S at 3.54 Å, and in the relaxed one those two lie 4.16 Å apart."], "notes_on_the_results": {"notes": ["Relaxed Rb₄Ge(P₂S₆)₂: space group C2/c, 42 atoms in the primitive cell, 35.35 Å³ per atom, 2.06 g/cm³", "Neighbours: Rb1 has 6 S at 3.39 to 4.02 Å [1 more S at 4.22 Å]. Rb2 has 7 S at 3.59 to 4.16 Å [2 more S at 4.37 to 4.50 Å]. Ge has 4 S (2 at 2.26 and 2 at 2.28 Å) [GeS₄ tetrahedron, angles 106 to 118°]. P1 and P2 have 3 S at 1.99 to 2.21 Å and 1 P at 2.32 Å. S1 has 1 P at 1.99 Å and 3 Rb (1 at 3.46, 1 at 3.79 and 1 at 4.16 Å). S2 has 1 P at 2.18 Å, 1 Ge at 2.26 Å (P–S–Ge 97°) and 1 Rb at 3.64 Å. S3 and S5 have 1 P at 1.99 to 2.00 Å and 2 Rb at 3.58 to 3.74 Å. S4 has 1 P at 2.21 Å, 1 Ge at 2.28 Å (P–S–Ge 102°) and 2 Rb at 3.89 and 4.02 Å. S6 has 1 P at 2.00 Å and 3 Rb (1 at 3.39, 1 at 3.59 and 1 at 3.70 Å). The shortest Rb–P distance is 4.03 Å.", "Formation energy: −0.669 eV per atom, from bcc Rb (space group Im-3m), Ge (space group Fd-3m), black P (space group Cmce; measured enthalpies usually start from red P or else from white P, which lies higher) and orthorhombic S₈ (space group Fddd).", "Magnetism: no moments survive from a start with parallel spins.", "Band gap (RPBE): 2.26 eV, indirect, from the zone-boundary point k = (0.5, 0.5, −0.5) to Γ. The least direct gap is 2.29 eV, at Γ. Here k is in the reciprocal axes of the conventional cell."]}, "run_times": {"this_calculation": ["The learned potential PET-MAD, first guess at the structure, which DFT may not use (42 atoms): 11 s on 4 vCPUs (Intel Xeon).", "RPBE single point (42 atoms, 9 k-points, spin-polarised): 14 s on 16 vCPUs (AMD EPYC).", "RPBE relaxation, 3 runs (42 atoms): from 15 s (36 k-points, 2 steps) to 31 s (9 k-points, 8 steps) on 16 vCPUs (AMD EPYC), summing to 66 s.", "RPBE single point with band energies, 3 runs (42 atoms, 9 k-points): from 19 s (bands at 30 k-points) to 41 s (bands at 36 k-points) on 16 vCPUs (AMD EPYC), summing to 86 s.", "Together these used 45 vCPU-minutes."]}}